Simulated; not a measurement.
{"film": "amorphous In–Ga–Zn oxide (In:Ga:Zn = 4:2:3)", "defect": "one H in an oxygen vacancy", "method": "Plane-wave PAW DFT in VASP 6.6.1, with the potentials In_d, Ga_d_GW, Zn, O and H, at 450 eV, in a periodic amorphous cell of about 72 metal atoms, made self-consistent at the one k-point (¼, ¼, ¼). Each run begins with a rough one in PBEsol, which in a charged cell gives a BRMIX warning, as it starts from neutral atoms. Every run is a single point at a structure that r²SCAN relaxed in our DFT code, in a cell that a learned potential had quenched. A defect's structure is a minimum from a search about one site. It needn't be the lowest there, nor its charge the stable one. The cell has one defect for about 100 O, and a uniform background cancels any charge. Its O are matched to the perfect film's by the least movement, which also names any vacant site, and a distance from the defect is from the nearest of that site and its H. r²SCAN and LAK are meta-GGAs, and HSE06 is a screened hybrid. A quadrupole coupling, as NMR sees it, is C_Q = eQV_zz/h, where V_zz is the largest principal value in size of the electric field gradient at the nucleus, with the atoms at rest and no spin. η is that tensor's asymmetry, from 0 to 1, and near 1 the sign of C_Q means little. Q is 2.85783 for ²H, −25.58 for ¹⁷O, 772 for ¹¹⁵In, 107 for ⁷¹Ga and 122 for ⁶⁷Zn, in mb (Pyykkö, Mol. Phys. 116, 1328, 2018), the last good to 8%. The cores are frozen, so their polarisation is left out. The atoms described are any H, any hydroxyl's O, the nearest metal to any H on metal and, where electrons are trapped, the nearby metal or pair of metals whose spheres gain most s electrons in r²SCAN. Beside an H, those must also match the metals that hold the electrons in our DFT code. If that leaves no O or no metal, the most changed one is added, which is that within 4 Å whose 1s level the defect moves most, up or down. In, Ga and Zn count as bonded to O within 2.65, 2.35 and 2.5 Å, and to H within 2.45, 2.2 and 2.25, and H to O within 1.3.", "film's_making": "The film is modelled by 6 cubic, periodic and stoichiometric cells of 168 atoms, with no surface and no hydrogen of their own. A learned potential cooled each from a melt, at 10 K/ps from 1,900 to 700 K, at no pressure. 2 more of this film's cells were dropped for beginning to crystallise. r²SCAN relaxed the cells to zero pressure, though a cube keeps a shear stress of about 1 GPa, and aged them: it put a vacancy (neutral, and +2) or a proton at each O, or a hydride beside each metal atom, relaxed, undid that and relaxed again, and kept any form that was over 0.04 eV lower with no O–O or metal–metal bond. A wider search can still find lower ones. A sputtered or ALD film isn't made so, and its structure may differ.", "known_errors": "Against PySCF's r²SCAN with all electrons in 11 small molecules, the gradients at In, Ga and Zn were on average 10 to 12% too small with the usual potentials, and 2 to 4% with semicore ones, which free the next s and p shells. With either they were about 4% too small at O, and 3% too large at H. In four cells of amorphous InGaZnO₄, semicore potentials raised In's by 10%, Ga's by 9% and Zn's by 4%. No value here is corrected for that. In five defects' cells with the usual potentials, a cutoff of 600 eV or four k-points moved an element's in r²SCAN by under 1% on average. No larger cell was tried, and no second code has repeated a film.", "lab_check": "Against seven measured couplings of Zn, Ga and O in crystalline oxides and hydroxides, r²SCAN's median miss was 20%, which misses our bar of 15%, LAK's 20% and HSE06's 18%. r²SCAN's were 20 to 26% too small at three Ga, 43% at the one Zn, and up to 17% too large at three O. With semicore potentials, which we tried afterwards, its median miss was 18%. We found none at In or H, or in a film.", "series": "Quadrupole couplings: single H atoms in oxygen vacancies in amorphous In–Ga–Zn oxide (In:Ga:Zn = 4:2:3)", "cell": {"name": "cell 3, site 149", "atoms_with_no_defect": "In32 Ga16 Zn24 O96", "side_Å": 13.0, "film's_density_g/cm³": 6.04}, "charge": "−1", "hydrogen_is": "H on metal", "metals_about_the_vacant_site_in_the_perfect_film": "InGaZn2", "atoms_within_4_Å_of_the_defect_or_described_below,_by_their_numbers_in_this_cell,_xyz_in_Å": "the vacant site: 0.19 -3.33 -0.68; H 167: 0.00 0.00 0.00; In 30: -0.99 -3.56 -1.41; Ga 44: -1.51 -0.47 0.00; In 8: 1.88 -4.63 -0.50; In 14: -0.07 -3.06 1.43; Zn 60: 1.10 -0.21 2.04; O 96: 1.60 -1.73 0.92; Zn 55: 0.25 0.54 -2.48; O 77: -2.38 1.17 0.20; O 103: -0.07 1.34 2.31; In 21: -0.64 2.58 0.57; O 121: -1.74 -1.52 -1.48; O 135: 2.79 -3.05 -1.66; O 158: 0.49 2.29 -1.56; O 165: 2.12 0.04 -1.94; Zn 69: 2.42 -1.39 -0.76; O 126: -0.45 -3.56 -3.54; O 164: -2.05 -1.66 1.37; O 111: 0.62 -6.22 -0.01; O 108: 1.68 -4.28 1.76; O 120: -2.96 -3.81 -0.47; O 150: -1.51 -5.64 -2.24; O 148: -1.81 1.18 -2.60; O 127: 1.96 -5.57 -2.53; O 83: 0.17 -1.59 3.19; O 92: 2.87 0.76 2.09; Zn 70: -1.00 6.23 -0.74; O 105: 1.34 3.35 1.01; O 160: -0.89 -4.39 2.76; In 3: 2.42 2.77 -0.87; In 12: 0.05 -5.59 -3.77; O 75: 3.86 -4.47 0.36", "about_this_form": ["A wider search in r²SCAN has since found a lower form at this site and charge.", "The perfect film here is a lower form of the cell, to which the search for this defect led.", "Its H is bonded as at charge +1, and metals nearby trap the two further electrons. Except in Ga-rich films with no In, such forms nearly always lie over their site's form at +1 in HSE06, even with the Fermi level at the conduction edge."], "nuclei": [{"nucleus": "²H of atom 167", "is": "an H on metal", "neighbours_(and_how_many_O_each_metal_has)": "Ga at 1.58 Å (3 O); nearest O at 2.52 and 2.66 Å", "C_Q_MHz": {"r²SCAN": 0.066, "LAK": 0.069, "HSE06": 0.067}, "η": {"r²SCAN": 0.05, "LAK": 0.05, "HSE06": 0.07}}, {"nucleus": "¹⁷O of atom 96", "is": "the most changed O within 4 Å", "neighbours_(and_how_many_O_each_metal_has)": "Zn at 1.90 Å (4 O), Zn at 1.95 Å (4 O), In at 2.20 Å (5 O), In at 2.32 Å (6 O)", "from_the_defect_Å": 2.52, "in_the_perfect_film": "Ga at 1.88 Å (4 O), Zn at 1.97 Å (4 O), Zn at 2.04 Å (4 O), In at 2.41 Å (6 O)", "moved_from_there_Å": 1.6, "in_the_perfect_film_in_r²SCAN": {"C_Q_MHz": -2.87, "η": 0.71}, "C_Q_MHz": {"r²SCAN": -1.79, "LAK": -1.69, "HSE06": -1.85}, "η": {"r²SCAN": 0.3, "LAK": 0.26, "HSE06": 0.22}}, {"nucleus": "⁷¹Ga of atom 44", "is": "the nearest metal to an H on metal", "neighbours": "O at 1.82, 1.87 and 1.89 Å; H at 1.58 Å; nearest metal Zn at 3.20 Å", "from_the_defect_Å": 1.58, "in_the_perfect_film": "O at 1.82, 1.86, 1.88 and 1.90 Å; nearest metal In at 3.02 Å", "moved_from_there_Å": 0.12, "in_the_perfect_film_in_r²SCAN": {"C_Q_MHz": 13.0, "η": 0.58}, "C_Q_MHz": {"r²SCAN": 17.4, "LAK": 17.3, "HSE06": 17.6}, "η": {"r²SCAN": 0.66, "LAK": 0.66, "HSE06": 0.67}}, {"nucleus": "¹¹⁵In of atom 30", "is": "a metal with a share of the trapped electrons", "neighbours": "O at 2.18, 2.19, 2.20 and 2.30 Å; nearest metal In at 3.03 Å", "from_the_defect_Å": 1.41, "in_the_perfect_film": "O at 2.11, 2.12, 2.12, 2.17, 2.20 and 2.47 Å; nearest metal Ga at 3.03 Å", "moved_from_there_Å": 0.73, "s_electrons_gained_in_r²SCAN": 0.14, "in_the_perfect_film_in_r²SCAN": {"C_Q_MHz": -157, "η": 0.87}, "C_Q_MHz": {"r²SCAN": -117, "LAK": -138, "HSE06": -131}, "η": {"r²SCAN": 0.96, "LAK": 0.79, "HSE06": 0.88}}, {"nucleus": "¹¹⁵In of atom 14", "is": "a metal with a share of the trapped electrons", "neighbours": "O at 2.05, 2.16, 2.20, 2.31 and 2.42 Å; nearest metal Zn at 2.98 Å", "from_the_defect_Å": 2.14, "in_the_perfect_film": "O at 2.04, 2.10, 2.15, 2.24, 2.27 and 2.41 Å; nearest metal Zn at 2.98 Å", "moved_from_there_Å": 0.2, "s_electrons_gained_in_r²SCAN": 0.06, "in_the_perfect_film_in_r²SCAN": {"C_Q_MHz": 174, "η": 0.91}, "C_Q_MHz": {"r²SCAN": -213, "LAK": -210, "HSE06": -227}, "η": {"r²SCAN": 0.36, "LAK": 0.34, "HSE06": 0.34}}], "other_atoms_within_4_Å": {"columns": "the atom (and its neighbours), its distance from the defect in Å, C_Q in MHz in the perfect film in r²SCAN, the same here in r²SCAN, LAK and HSE06, and η here in r²SCAN", "rows": ["In 8 (5 O, was 6 O) 2.13 -160 255 245 267 0.94", "Zn 60 (4 O) 2.33 -11.0 31.8 32.5 32.1 0.48", "Zn 55 (4 O) 2.55 46.7 45.7 46.8 45.9 0.36", "O 77 (In2GaZn) 2.66 3.13 2.11 1.99 2.23 0.85", "O 103 (In3Zn) 2.67 2.93 3.04 2.92 3.10 0.18", "In 21 (6 O) 2.72 146 -141 -139 -148 0.93", "O 121 (In2Ga) 2.74 -4.25 4.86 4.54 5.04 0.52", "O 135 (In3Zn) 2.79 -2.09 3.88 3.55 4.04 0.47", "O 158 (In2GaZn) 2.82 -2.63 -2.27 -2.22 -2.34 0.52", "O 165 (InZn2) 2.88 4.26 4.35 4.04 4.55 0.24", "Zn 69 (4 O) 2.89 36.4 36.9 37.8 37.6 0.35", "O 126 (In3) 2.94 4.34 4.48 4.06 4.80 0.29", "O 164 (InGa2Zn) 2.97 2.34 2.75 2.57 2.89 0.89", "O 111 (In2Zn) 2.99 5.88 6.26 5.83 6.50 0.34", "O 108 (In3Zn) 3.01 2.03 1.97 1.84 2.09 0.62", "O 120 (In2Ga2) 3.20 -2.77 2.32 2.18 2.37 0.46", "O 150 (In3Zn) 3.27 -2.25 -2.52 -2.41 -2.61 0.29", "O 148 (In2Zn2) 3.38 -2.77 -1.89 -1.78 -1.96 0.81", "O 127 (In3Ga) 3.40 -1.70 -1.45 -1.38 -1.50 0.90", "O 83 (In2Zn2) 3.57 2.92 -3.19 -3.01 -3.41 0.66", "O 92 (In3Zn) 3.63 -2.51 -2.39 -2.19 -2.57 0.47", "Zn 70 (4 O) 3.64 28.0 23.2 23.7 24.0 0.95", "O 105 (In4) 3.74 -1.77 -1.78 1.71 -1.85 0.85", "O 160 (In2Zn) 3.75 5.14 5.34 4.90 5.62 0.57", "In 3 (5 O) 3.78 -164 -185 -182 -195 0.64", "In 12 (6 O) 3.83 -259 -274 -271 -291 0.60", "O 75 (In4) 3.97 2.08 2.35 2.27 2.42 0.26"]}, "run_times": ["r²SCAN ground state, with core levels and field gradients, in VASP, 2 runs (168 atoms): 633 to 699 s each on 16 vCPUs (AMD EPYC).", "LAK ground state, with core levels and field gradients, in VASP (168 atoms): 709 s on 16 vCPUs (Intel Xeon).", "HSE06 ground state, with core levels and field gradients, in VASP (168 atoms): 3,328 s on 16 vCPUs (Intel Xeon)."]}